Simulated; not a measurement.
{"formula": "Ge2SbTe4", "space_group": "C2/m", "property": "electric field gradients and quadrupole couplings", "method": {"name": "r²SCAN+rVV10", "program": "dft", "known_error": "In our tests on 74 crystals, 83 quadrupole couplings of various elements lay typically 10% from the measured ones, and within 25% four times in five, though small ones can be far off."}, "notes": ["The gradients are for atoms at rest. Vzz is the tensor's principal value of largest size. A coupling is the size of eQVzz/h, for the isotope's tabulated quadrupole moment Q (Stone, IAEA, INDC(NDS)-0833, 2021). A site's number counts its element's sites in the structure's order.", "Spin–orbit coupling is left out, which can move the gradients at and beside Sb and Te. In our tests it moved some heavy elements' by next to nothing, and Bi's in Bi₂Se₃ by over half."], "caution": "Some of these results are doubtful; see the notes after them.", "structure": {"cell": {"a": 16.068, "b": 4.076, "c": 7.153, "beta": 115.79}, "sites": [["Ge", "4i", 0.2544, 0, 0.282], ["Sb", "2a", 0, 0, 0], ["Te", "4i", 0.1291, 0, 0.4662], ["Te", "4i", 0.3694, 0, 0.04]], "relaxed_in": "r²SCAN+rVV10", "starting_structure": "a calculated one from the Alexandria database"}, "values": {"sites": {"Ge": {"Vzz_1e21_V_per_m2": 1.01, "asymmetry": 0.71, "isotope": "73Ge", "quadrupole_coupling_size_MHz": 4.76, "highest_NQR_line_MHz": 0.76}, "Sb": {"Vzz_1e21_V_per_m2": 5.24, "asymmetry": 0.82, "Vzz_axis": "at 75° to its shortest bond (to Te)", "isotope": "121Sb", "quadrupole_coupling_size_MHz": 68.8, "highest_NQR_line_MHz": 18.8}, "Te1": {"Vzz_1e21_V_per_m2": 19.0, "asymmetry": 0.07}, "Te2": {"Vzz_1e21_V_per_m2": -21.6, "asymmetry": 0.34}}}, "ground_state": {"method": "r²SCAN+rVV10", "program": "dft", "energy_above_hull_meV_per_atom": 87, "magnetic_order": "none"}, "notes_on_the_results": {"notes": ["By Löwdin's projections, Sb's p orbital along the axis of Vzz holds 0.91 electrons, and the two across it 0.93 each on average. These counts move charge from anions to cations, so they compare only between sites with like neighbours, and to about 0.03 electron. In our tests an imbalance of under 0.2 electron followed the gradient poorly.", "At Ge, Te1 and Te2, a coarser mesh of k-points may change the gradient by up to a quarter, or by 0.04 × 10²¹ V/m² where it is small.", "Where the asymmetry is near 1, Vzz's sign and axis say little."]}, "run_times": {"this_property": ["r²SCAN+rVV10 single point with electric field gradients, 2 runs (7 atoms): 15 s (1,024 k-points) and 20 s (1,920 k-points) on 16 vCPUs (AMD EPYC).", "r²SCAN+rVV10 single point (7 atoms, 432 k-points): 14 s on 16 vCPUs (AMD EPYC).", "Together these used 13 vCPU-minutes."]}}